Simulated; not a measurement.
{"formula": "TaNbRuPt", "space_group": "Pmmm", "property": "orbital make-up of the electronic states", "method": {"name": "r²SCAN, with Löwdin's projections of the states", "program": "our DFT code", "known_error": "In our tests on 61 crystals, our DFT code and VASP agreed within 0.05 eV on a centre and 1 point on a share nine times in ten, but another choice of orbitals often changes a share by 10 to 60% of itself, and typically moves a centre by 0.1 eV, or by 0.3 for an early metal's d and 0.7 for a metal's p."}, "notes": ["Our DFT code projects the states on free atoms' orbitals, made orthogonal by Löwdin's method, and our own script averages over energy, so counts and shares are approximate.", "A shell's centre is the mean energy of the middle 80% of its filled states, over all its element's atoms, and its marks are the means around their 10% and 90% points. Its count includes its share of the bonds, so a formally empty shell has one too.", "Energies are from the Fermi level, and states are counted down to −12 eV, or −17 for Ta 5d and Nb 4d. A shell may have gaps between its marks, so its centre is a mean and needn't be a level. Weight in a distant band can pull a mark far out, and the centre too.", "Densities of states are of both spins, and are converged to about 5%, except beside narrow peaks and in dips. Those at the Fermi level are averaged over about 0.1 eV, so beside a steep edge they take in its tail.", "The rest of the states lies in shells that aren't named, such as most elements' outer s, or in no orbital, as between the atoms. Most metals' empty p shells aren't projected on, so their neighbours' counts and shares take in part of that weight.", "These states are calculated without spin–orbit coupling, which would split Pt 5d and Ta 5d."], "structure": {"cell": {"a": 3.865, "b": 4.035, "c": 4.083}, "sites": [["Ta", "1a", 0, 0, 0], ["Nb", "1g", 0, 0.5, 0.5], ["Ru", "1d", 0.5, 0, 0.5], ["Pt", "1f", 0.5, 0.5, 0]], "relaxed_in": "r²SCAN", "starting_structure": "a calculated one from the Alexandria database"}, "values": {"filled_shells": {"Ta 5d": {"electrons_per_atom": 3.9, "centre_eV": -2.61, "lower_mark_eV": -5.4, "upper_mark_eV": -0.4}, "Nb 4d": {"electrons_per_atom": 4.2, "centre_eV": -2.56, "lower_mark_eV": -5.5, "upper_mark_eV": -0.4}, "Ru 4d": {"electrons_per_atom": 7.3, "centre_eV": -2.5, "lower_mark_eV": -5.0, "upper_mark_eV": -0.8}, "Pt 5d": {"electrons_per_atom": 8.7, "centre_eV": -4.24, "lower_mark_eV": -5.5, "upper_mark_eV": -1.8}}, "states_at_the_fermi_level_per_eV_per_atom": 0.76, "mean_states_per_eV_per_atom_in_ranges_from_the_fermi_level": {"−1.5 to 0 eV": 0.98, "−0.3 to 0 eV": 0.82, "0 to 0.3 eV": 0.73, "0 to 1.5 eV": 0.59}, "shares_at_the_fermi_level_percent": {"Nb 4d": 32, "Ta 5d": 28, "Ru 4d": 20, "Pt 5d": 8, "the rest": 13}, "states_at_the_fermi_level_per_eV_per_atom_of_its_element": {"Ta 5d": 0.85, "Nb 4d": 0.98, "Ru 4d": 0.6, "Pt 5d": 0.25}}, "ground_state": {"method": "r²SCAN", "program": "our DFT code", "energy_above_hull_meV_per_atom": 80, "magnetic_order": "none"}, "notes_on_the_results": {"notes": ["Within 1.5 eV of the Fermi level the density of states, per eV and atom and averaged over about 0.1 eV, is highest (1.14) at −0.65 eV. Within 1.5 eV of the Fermi level it is lowest (0.44) at +0.85 eV."]}, "run_times": {"this_property": ["Our DFT code, r²SCAN single point with density of states (4 atoms, 9×9×9 k-mesh, 4,352-point k-mesh for the density of states): 43 s on 4 vCPUs (AMD EPYC)."]}}